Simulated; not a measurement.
{"formula": "Rb3Be2PaO6", "space_group": "P-3m1", "property": "refractive index and optical absorption", "method": {"name": "r²SCAN by independent particles, moved to HSE06's gap, without excitons, local fields, phonons or spin–orbit coupling", "program": "dft", "known_error": "In our tests on 54 crystals with direct gaps over 1.2 eV, it missed the refractive index measured below the gap by 3% on average, while Abbe numbers were about a quarter too high, and absorption near the edge was often only half the measured."}, "notes": ["If p, d or f levels of Pa form a band edge, spin–orbit coupling mixes them, which can brighten a weak or forbidden transition, though not one that parity forbids, and can shrink the spread between polarisations. r²SCAN misplaces the f levels of Pa, so the transitions from or to them are unreliable.", "The onsets share the error of HSE06's gap. In our three tests on gaps that end in an empty f level, HSE06 without spin–orbit coupling lay 0 to 1.1 eV above the measured optical gap.", "The remaining notes are on the crystal's structure and ground state.", "Few compounds of Pa have been made, so a missing competing phase is likelier than usual.", "Where empty 5f levels set the gap, that in r²SCAN can be far narrower than a hybrid functional's, and we haven't tested it against measurement."], "structure": {"cell": {"a": 5.747, "c": 7.21}, "sites": [["Rb", "1a", 0, 0, 0], ["Rb", "2d", "1/3", "2/3", 0.2497], ["Be", "2d", "1/3", "2/3", 0.6824], ["Pa", "1b", 0, 0, 0.5], ["O", "6i", 0.1773, 0.8227, 0.6809]], "relaxed_in": "r²SCAN", "starting_structure": "a calculated one from the Alexandria database"}, "values": {"refractive_index_at_long_wavelengths": 1.73, "electronic_permittivity": 3.0, "refractive_index_at_589_nm": 1.76, "birefringence_at_long_wavelengths": 0.004, "birefringence_at_589_nm": 0.003, "abbe_number": 37, "onset_of_direct_absorption_at_1_per_μm_eV": 5.06, "onset_above_band_gap_eV": 0.81, "onset_of_direct_absorption_at_10_per_μm_eV": 5.29, "direct_absorption_at_589_nm_per_μm": 0, "efficiency_of_an_ideal_solar_cell_0.5_μm_thick_by_direct_absorption_percent": 0.0}, "ground_state": {"method": "r²SCAN", "program": "dft", "energy_above_hull_meV_per_atom": 36, "magnetic_order": "none"}, "notes_on_the_results": {"notes": ["Every transition is moved up by 0.94 eV, which makes the least direct gap 4.25 eV, as in HSE06. That is also its band gap.", "The transition across r²SCAN's least direct gap, at Γ, is forbidden or nearly so: its Kane energy 2|p|²/m is under 0.01 eV. The first transition at that point whose mean Kane energy is 1 eV or more lies 2.14 eV higher.", "Direct absorption that is under 1 per μm, but can still matter in a thick piece, begins at the least direct gap of 4.25 eV.", "Some polarisation reaches 1 per μm at 5.05 eV, and at 5.24 eV all of them do, a spread of 0.19 eV. By axis, it is first reached at 5.05 eV across c and 5.24 eV along c.", "Up to 11 eV, the mean ε₂, smoothed by 0.1 eV, has peaks of 1.9 at 5.6 eV, 2.0 at 7.0 eV and 4.1 at 9.6 eV."]}, "run_times": {"this_property": ["HSE06 single point with band energies (12 atoms, 36 k-points, bands at 3 k-points): 38 s on 16 vCPUs (Intel Xeon).", "r²SCAN single point with independent-particle optics (12 atoms, 100 k-points, 94 bands, k·p interpolation between the k-points): 29 s on 4 vCPUs (Intel Xeon).", "r²SCAN single point with independent-particle optics (12 atoms, 100 k-points, 1 k-point for the optics, 33 empty bands): 18 s on 4 vCPUs (Intel Xeon).", "Together these used 13 vCPU-minutes."]}}